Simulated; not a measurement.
{"formula": "Cs2NaBiCl6", "space_group": "Fm-3m", "property": "a U for most anions' p and metals' d shells, and the gap", "method": {"name": "ACBN0, starting from the crystal as relaxed in r²SCAN+rVV10", "program": "Octopus 16.4; Quantum ESPRESSO 7.5", "run_in": "PBEsol+U by ACBN0", "as_run": ["Octopus calculated a U, less its J, for each shell below, from its own orbitals and occupations by ACBN0, self-consistently in PBEsol, without spin or spin–orbit coupling and with no atom moved."], "by_quantity": ["band gap: PBEsol with ACBN0's U's"], "in_general": "ACBN0 gives most anions' p shells and most metals' filled or filling d shells a U, from their Hartree–Fock energy, self-consistently in PBEsol without spin–orbit coupling. Its orbitals aren't orthogonalised, which can change gaps by 1 eV. A magnet starts from its ground state's order, and its orbitals' states aren't searched. On 67 crystals, four magnetic, our tests missed measured gaps by 0.5 eV on average, and by up to 2.4. Octopus calculates the U's and the bands, and Quantum ESPRESSO checks the gap with the same U's. Our own scripts read the gaps from them."}, "notes": ["Octopus calculated a U, less its J, for each shell below, from its own orbitals and occupations by ACBN0, self-consistently in PBEsol, without spin or spin–orbit coupling and with no atom moved.", "Hubbard U: Bi 5d 15.59 and Cl 3p 5.64 eV. No other shell gets one. A state counts towards a U by its share on that shell, so the U is smaller, often by half, where the shell's band mixes with another.", "The band edges were sought on the k-mesh, and at the ground state's own edges and nearest valleys."], "values": {"band_gap_by_ACBN0_in_eV": 4.86, "mean_U_of_the_most_electronegative_anion's_p_shell_by_ACBN0_in_eV": 5.6}, "structure": {"cell": {"a": 10.767}, "sites": [["Cs", "8c", 0.25, 0.25, 0.25], ["Na", "4a", 0, 0, 0], ["Bi", "4b", 0.5, 0.5, 0.5], ["Cl", "24e", 0.2502, 0, 0]], "relaxed_in": "r²SCAN+rVV10", "starting_structure": "a measured one from the Crystallography Open Database"}, "notes_on_the_results": {"notes": ["Band gap: those U's give 4.86 eV (Quantum ESPRESSO, which checks it, gives 4.85 eV). It is indirect, and the least direct one is 5.07 eV. In plain PBEsol, on the same structure, the gap is 3.64 eV."]}, "run_times": {"this_calculation": ["Octopus, PBEsol ACBN0 self-consistent DFT+U ground state with a second run without U (10 atoms, 2×2×2 k-mesh, 46×46×46 real-space grid): 16 min on 16 vCPUs (AMD EPYC)."]}}